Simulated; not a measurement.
{"formula": "La3In2Ga4", "space_group": "C2/m", "property": "plasma frequency and Fermi velocity", "method": {"name": "r²SCAN", "program": "The DFT code and BoltzTraP2 26.3.1", "known_error": "In our tests on 28 metals, its plasma frequencies missed the measured ones by 13% in the median and were mostly too high, most of all in the magnets Fe and FeSn, at 1.7 and 2.6 times the measured."}, "notes": ["BoltzTraP2 interpolated the bands from 5440 irreducible k-points. The sums over the Fermi surface are at 300 K, without spin–orbit coupling. The plasma frequency is Drude's, unscreened. All electrons are taken to have one mean free path λ, which isn't calculated. Correlations that make electrons heavier are left out."], "structure": {"cell": {"a": 11.863, "b": 4.447, "c": 8.974, "beta": 100.13}, "sites": [["La", "2a", 0, 0, 0], ["La", "4i", 0.3338, 0, 0.3322], ["In", "4i", 0.3919, 0, 0.7266], ["Ga", "4i", 0.0672, 0, 0.4101], ["Ga", "4i", 0.2839, 0, 0.9607]], "relaxed_in": "r²SCAN", "starting_structure": "a calculated one from the Alexandria database"}, "values": {"plasma_frequency_eV": 3.08, "rms_fermi_velocity_1e5_m_per_s": 4.58, "resistivity_times_mean_free_path_1e-16_ohm_m2": 24.9, "lowest_plasma_frequency_eV": 2.68, "highest_plasma_frequency_eV": 3.37, "resistivity_times_mean_free_path_along_best_axis_1e-16_ohm_m2": 21.6, "resistivity_times_mean_free_path_along_worst_axis_1e-16_ohm_m2": 31.1}, "ground_state": {"method": "r²SCAN", "program": "dft", "energy_above_hull_meV_per_atom": 35, "magnetic_order": "none"}, "notes_on_the_results": {"notes": ["The plasma frequency is 3.37 eV along b, 3.15 at 6° from [10−1] and 2.68 at 10° from [101], with a root mean square of 3.08. On their own k-mesh, these sums have 0.45 states per eV and atom at the Fermi level.", "The resistivity times λ is 21.6 × 10⁻¹⁶ Ω m² along b, 24.0 at 7° from [10−1] and 31.1 at 9° from [101], with a harmonic mean of 24.9."]}, "run_times": {"this_property": ["r²SCAN single point with band energies, 10 runs (9 atoms, 200 k-points): from 13 s (bands at 112 k-points) to 74 s (bands at 2,720 k-points) on 16 vCPUs, summing to 5.8 min.", "BoltzTraP2, band interpolation and Boltzmann transport, 4 runs (9 atoms, 5 bands): from 3 s (112 irreducible k-points) to 19 s (1,990 irreducible k-points) on 4 vCPUs (AMD EPYC), summing to 30 s.", "BoltzTraP2, band interpolation and Boltzmann transport (9 atoms, 5 bands, 5,440 irreducible k-points): 67 s on 32 vCPUs (AMD EPYC).", "Together these used 2.2 vCPU-hours."]}}